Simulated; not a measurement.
{"formula": "Sr2CaWO6", "space_group": "P2_1/c", "property": "relaxed structure and ground state", "method": {"name": "BLYP", "program": "dft", "in_general": "The crystal is relaxed with density functional theory in a plane-wave PAW code, using BLYP, a GGA functional, with spin. DFT starts from a learned potential's guess (PET-MAD or PET-OMat) where that lies near the starting structure, and from the starting structure too where the guess goes far. A few collinear magnetic orders are tried wherever a moment survives, and the relaxation keeps the starting symmetry unless such an order lowers it. All this is at 0 K, for perfectly ordered crystals, without zero-point energy, spin–orbit coupling, a Hubbard U or long-range dispersion forces."}, "values": {"volume_Å3_per_atom": 14.61, "density_g_per_cm3": 5.63, "formation_energy_eV_per_atom": -2.968, "band_gap_eV": 3.07, "least_direct_gap_eV": 3.13, "magnetic_order": "none"}, "structure": {"cell": {"a": 5.849, "b": 5.994, "c": 10.192, "beta": 125.14}, "sites": [["Sr", "4e", 0.238, 0.0443, 0.748], ["Ca", "2a", 0, 0, 0], ["W", "2d", 0.5, 0, 0.5], ["O", "4e", 0.1907, 0.186, 0.4593], ["O", "4e", 0.2679, 0.7333, 0.4494], ["O", "4e", 0.3602, 0.0309, 0.2743]], "relaxed_in": "BLYP", "starting_structure": "a measured one from the Crystallography Open Database", "before_relaxation": {"space_group": "P2_1/c", "cell": {"a": 5.8, "b": 5.813, "c": 10.047, "beta": 125.23}, "sites": [["Sr", "4e", 0.2488, 0.0358, 0.7498], ["Ca", "2a", 0, 0, 0], ["W", "2d", 0.5, 0, 0.5], ["O", "4e", 0.181, 0.169, 0.458], ["O", "4e", 0.299, 0.717, 0.46], ["O", "4e", 0.355, 0.018, 0.276]]}}, "measured": ["Measured at 293 K: a = 5.800 Å, b = 5.813 Å, c = 10.047 Å and β = 125.23° (Madariaga et al., Acta Crystallographica B, 2010; COD 2104688). The relaxed volume is 5.6% larger. In the measured cell, the relaxed fractional coordinates put every atom within 0.18 Å of its measured place."], "notes_on_the_results": {"notes": ["Relaxed Sr₂CaWO₆: space group P2_1/c, 20 atoms in the primitive cell, 14.61 Å³ per atom, 5.63 g/cm³", "Neighbours: Sr has 8 O at 2.53 to 2.98 Å [2 more O at 3.40 to 3.50 Å]. Ca has 6 O (2 at 2.34, 2 at 2.35 and 2 at 2.37 Å) [CaO₆ octahedron, angles 87 to 93°]. W has 6 O at 1.96 Å [WO₆ octahedron]. O1 has 1 W at 1.96 Å, 1 Ca at 2.34 Å and 3 Sr (1 at 2.56, 1 at 2.83 and 1 at 2.92 Å). O2 has 1 W at 1.96 Å, 1 Ca at 2.37 Å and 3 Sr (1 at 2.57, 1 at 2.78 and 1 at 2.98 Å). O3 has 1 W at 1.96 Å, 1 Ca at 2.35 Å and 2 Sr at 2.53 and 2.62 Å. The shortest Sr–Ca distance is 3.43 Å and Sr–W 3.45 Å.", "DFT ends in this structure both from the starting structure and from a learned potential's guess.", "Formation energy: −2.968 eV per atom, from fcc Sr (space group Fm-3m), fcc Ca (space group Fm-3m), bcc W (space group Im-3m) and O₂ molecules.", "Magnetism: no moments survive from a start with parallel spins.", "Band gap (BLYP): 3.07 eV, indirect, from a point near k = (0.03, 0.37, 0.26) to Γ. The least direct gap is 3.13 eV, at Γ. Here k is in the reciprocal axes of the conventional cell."]}, "run_times": {"this_calculation": ["BLYP single point, 3 runs (20 atoms): from 13 s (36 k-points, spin-polarised) to 17 s (140 k-points) on 4 vCPUs (AMD EPYC), summing to 43 s.", "BLYP relaxation, 2 runs (20 atoms): 11 s (24 k-points, 5 steps) and 20 s (36 k-points, 6 steps) on 4 vCPUs.", "BLYP single point with band energies, 2 runs (20 atoms, 36 k-points): 10 s (bands at 57 k-points) and 13 s (bands at 97 k-points) on 16 vCPUs (AMD EPYC).", "Together these used 11 vCPU-minutes."]}}